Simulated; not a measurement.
{"material": "amorphous Zn₀.₈Ta₀.₂O₁.₃ on monolayer WS₂", "family": "amorphous insulators on monolayer channels", "design": {"channel": "WS2", "host": "Zn", "guest": "Ta", "share": 0.2, "nitrogen": 0}, "what": "one periodic stack of amorphous Zn₀.₈Ta₀.₂O₁.₃ and monolayer WS₂, with two interfaces", "formula": "Ta12W12Zn48H8O82S24", "method": "A stack is periodic, with one perfect trigonal prismatic sheet of 12 formula units between the two faces of a film of the insulator. The film was melted and quenched alone by the learned potential PET-MAD, with every mass set to 25 u, and four hydrogens on each face, which extra anions balance (two H₂O in an oxide). Restraints kept it within 21 Å, the anions apart, and each hydrogen on an anion near its face. That potential, with D3's dispersion, laid the sheet on the film and set the stack's height. Then r²SCAN+rVV10 relaxed its atoms for up to about eight steps at Γ, and r²SCAN at one other k-point lined up the sheet and the film's middle by the potentials at their atoms. The insulator's edges are medians over 6 cells of the glass alone, which PET-MAD quenched and r²SCAN relaxed. They are from PBE0 with 1/ε∞ of exact exchange, in one snapshot of PET-MAD's zero-point and 300 K vibrations. The sheet is cut from the 2H crystal, as r²SCAN+rVV10 relaxes that. Its edges are the free sheet's in HSE06, each moved as spin–orbit coupling moves r²SCAN's. The code is our DFT code, but for the crystal, the spin–orbit shifts and the glass's ε∞, which are VASP's.", "check_against_measurements": {"summary": "This method failed its check, against 20 barriers for holes by photoemission on MoS₂ and WS₂ of one or more layers. A change of insulator was 1.31 eV off (root mean square), where 0.5 was allowed and predicting no change gives 1.28. The values were 1.0 eV off, and the worst, one each of TiO₂ and ZnO, 2.5 eV. Three changes of channel on silica were 0.95 eV off, against 0.57. Six conduction edges by internal photoemission were from 0.4 eV too low to 1.4 eV too high. These figures are from before hydrogen was tethered to the anions in the melt. The channel's gap, which the barrier for electrons subtracts, is unchecked, as are the density, the permittivity and the bonds.", "properties": {}}, "caveats": ["The barriers rest on the dipoles of the film's faces, which the potential and the assumed amount of hydrogen set, and the standard errors leave that out. The potential feels no long-range field, and nothing keeps a film unpolarised. So a stack's barriers are for the film's middle, between faces whose own can differ by 2 eV. An insulator that is grown on a sheet may meet it quite differently, and its screening of the sheet's gap isn't included.", "A stack has a gap if r²SCAN gives it over 0.3 eV at its one k-point. The others are averaged in, and the mean is unsound if they are the majority.", "By our own rule, a cell is partly crystallised if its cations' strongest Bragg peak is over half a perfect crystal's. Glassy ones have 0.15 to 0.4 of it, and some lie between.", "The hybrid's gaps of these glasses can miss those of real films by about 2 eV either way. Silica's is 9.9 eV against a measured 8.9 (Afanas'ev and Stesmans, 2000).", "The quick quench leaves defects in some films, such as molecules of water, or silicon with under four anions."], "this_stack": {"electron_barrier_ev": 0.828, "hole_barrier_ev": 1.351, "r2scan_gap_at_one_k_point_ev": 1.919}, "mean_of_all_stacks": {"electron_barrier_ev": 0.797, "hole_barrier_ev": 1.379, "percent_with_a_gap": 100.0}, "partly_crystallised": false, "strongest_bragg_peak_of_the_cations": 0.192, "closest_pair_across_without_hydrogen": {"atoms": "S–O", "angstrom": 2.95}, "hydrogens_on_no_anion": 0, "quench_ps": 16.8, "structure_from_learned_potential": {"lattice_angstrom": [[10.97, 0.0, 0.0], [-5.485, 9.5, 0.0], [0.0, 0.0, 26.741]], "sites_fractional": [["W", 0.1655, 0.6665, 0.0538], ["S", 0.8302, 0.3315, 0.9954], ["S", 0.8313, 0.3346, 0.1129], ["W", 0.3302, 0.0004, 0.0548], ["S", 0.9982, 0.6672, 0.9952], ["S", 0.9968, 0.6668, 0.1091], ["W", 0.1635, 0.1666, 0.0551], ["S", 0.8296, 0.8345, 0.9958], ["S", 0.8314, 0.8334, 0.1129], ["W", 0.3309, 0.5007, 0.0552], ["S", 0.997, 0.1661, 0.9964], ["S", 0.9971, 0.1672, 0.1136], ["W", 0.4981, 0.834, 0.0553], ["S", 0.1651, 0.4997, 0.996], ["S", 0.1631, 0.5006, 0.113], ["W", 0.4977, 0.3344, 0.0552], ["S", 0.1653, 0.0019, 0.9958], ["S", 0.1625, 0.9986, 0.1131], ["W", 0.6644, 0.667, 0.0548], ["S", 0.3308, 0.334, 0.9968], ["S", 0.3305, 0.3339, 0.1136], ["W", 0.8309, 0.0003, 0.0553], ["S", 0.4972, 0.6675, 0.9967], ["S", 0.498, 0.6677, 0.1136], ["W", 0.6651, 0.1672, 0.055], ["S", 0.332, 0.8341, 0.9965], ["S", 0.3299, 0.8339, 0.1129], ["W", 0.8288, 0.4979, 0.0533], ["S", 0.4981, 0.1681, 0.9971], ["S", 0.4974, 0.1666, 0.1133], ["W", 0.9971, 0.8354, 0.0534], ["S", 0.6625, 0.4998, 0.9958], ["S", 0.6658, 0.5012, 0.1133], ["W", 0.9972, 0.3332, 0.0545], ["S", 0.6647, 0.0001, 0.9969], ["S", 0.6644, 0.0011, 0.1137], ["O", 0.6616, 0.2447, 0.3316], ["Zn", 0.7707, 0.521, 0.419], ["O", 0.8538, 0.8905, 0.3982], ["Zn", 0.7301, 0.8258, 0.5672], ["O", 0.7568, 0.0007, 0.3286], ["O", 0.2923, 0.656, 0.6838], ["O", 0.656, 0.593, 0.8171], ["Ta", 0.8295, 0.9577, 0.2598], ["Zn", 0.4627, 0.7939, 0.6393], ["O", 0.0305, 0.6336, 0.5943], ["Zn", 0.7499, 0.0929, 0.495], ["O", 0.121, 0.3849, 0.473], ["O", 0.5318, 0.7681, 0.4005], ["Zn", 0.3655, 0.9192, 0.8469], ["O", 0.5749, 0.3333, 0.7481], ["O", 0.3861, 0.6908, 0.5002], ["Zn", 0.5017, 0.1737, 0.4716], ["Ta", 0.5898, 0.0399, 0.7442], ["Zn", 0.0457, 0.4108, 0.4113], ["O", 0.0466, 0.0594, 0.8735], ["Ta", 0.3072, 0.4986, 0.5001], ["O", 0.9997, 0.9002, 0.495], ["O", 0.4531, 0.4012, 0.669], ["O", 0.9859, 0.6871, 0.2156], ["O", 0.9195, 0.7025, 0.8655], ["O", 0.2563, 0.0387, 0.2627], ["O", 0.1358, 0.192, 0.5614], ["Zn", 0.5957, 0.6141, 0.3087], ["O", 0.0064, 0.1724, 0.7703], ["Zn", 0.5698, 0.2444, 0.5928], ["Zn", 0.6373, 0.167, 0.865], ["Zn", 0.8588, 0.0692, 0.8188], ["O", 0.5352, 0.0159, 0.486], ["O", 0.8471, 0.8805, 0.8177], ["O", 0.1802, 0.6164, 0.396], ["Zn", 0.279, 0.5246, 0.2657], ["Zn", 0.3076, 0.2183, 0.5308], ["O", 0.9448, 0.6041, 0.4928], ["O", 0.4256, 0.4328, 0.5271], ["Zn", 0.7587, 0.9076, 0.6683], ["O", 0.6998, 0.6229, 0.4619], ["O", 0.847, 0.5162, 0.7674], ["O", 0.9571, 0.9398, 0.6831], ["O", 0.6647, 0.8703, 0.2227], ["O", 0.2016, 0.9162, 0.8703], ["Zn", 0.3884, 0.9469, 0.5364], ["O", 0.4941, 0.9447, 0.2891], ["Zn", 0.2003, 0.2997, 0.7923], ["Zn", 0.2102, 0.6658, 0.5602], ["Zn", 0.1291, 0.6394, 0.2263], ["Zn", 0.0747, 0.8836, 0.2505], ["O", 0.8674, 0.9981, 0.6028], ["O", 0.0867, 0.511, 0.2822], ["O", 0.6402, 0.4794, 0.265], ["O", 0.0705, 0.2162, 0.6646], ["Zn", 0.1473, 0.0077, 0.4418], ["O", 0.2795, 0.2072, 0.7469], ["Zn", 0.8127, 0.8288, 0.4645], ["O", 0.0905, 0.9138, 0.7769], ["Zn", 0.0387, 0.3017, 0.5433], ["Zn", 0.0909, 0.6033, 0.6603], ["O", 0.1962, 0.8063, 0.5135], ["Zn", 0.3422, 0.6124, 0.378], ["Ta", 0.8402, 0.5156, 0.8384], ["O", 0.3453, 0.8412, 0.6007], ["O", 0.0081, 0.0403, 0.3171], ["O", 0.3513, 0.352, 0.8384], ["Zn", 0.9952, 0.3073, 0.2833], ["Zn", 0.8265, 0.3998, 0.5057], ["Zn", 0.8297, 0.5431, 0.6022], ["O", 0.6009, 0.9386, 0.6856], ["O", 0.9606, 0.4629, 0.8568], ["O", 0.7242, 0.7305, 0.7199], ["O", 0.284, 0.7748, 0.7873], ["O", 0.6633, 0.358, 0.8573], ["O", 0.3279, 0.1728, 0.4606], ["O", 0.4288, 0.626, 0.3124], ["O", 0.8513, 0.2553, 0.5352], ["O", 0.4207, 0.1355, 0.5515], ["O", 0.6956, 0.41, 0.558], ["Ta", 0.4102, 0.2307, 0.6968], ["O", 0.0063, 0.2836, 0.3544], ["Zn", 0.004, 0.2971, 0.7153], ["Zn", 0.0459, 0.5978, 0.3406], ["O", 0.6452, 0.5258, 0.3644], ["Zn", 0.2965, 0.2849, 0.4072], ["O", 0.7782, 0.7731, 0.2926], ["Ta", 0.922, 0.0865, 0.379], ["O", 0.6798, 0.3254, 0.452], ["O", 0.6593, 0.9306, 0.7812], ["O", 0.8495, 0.1508, 0.2496], ["Zn", 0.4762, 0.8207, 0.2359], ["O", 0.8171, 0.1765, 0.8633], ["Ta", 0.7564, 0.3906, 0.7104], ["Zn", 0.5302, 0.3847, 0.8122], ["O", 0.7517, 0.2148, 0.7377], ["O", 0.8089, 0.1322, 0.4237], ["O", 0.3074, 0.6653, 0.2142], ["O", 0.6093, 0.2684, 0.6616], ["O", 0.2612, 0.1064, 0.651], ["O", 0.9682, 0.958, 0.2199], ["O", 0.1664, 0.4495, 0.764], ["Ta", 0.0376, 0.8917, 0.8448], ["O", 0.6047, 0.7378, 0.6254], ["O", 0.4685, 0.6525, 0.7724], ["O", 0.9407, 0.4233, 0.6865], ["Zn", 0.0727, 0.0606, 0.7356], ["O", 0.0809, 0.9118, 0.5925], ["Zn", 0.7541, 0.2645, 0.3934], ["Zn", 0.2326, 0.9136, 0.6336], ["Zn", 0.5553, 0.8667, 0.3401], ["Zn", 0.6326, 0.5238, 0.5231], ["O", 0.7814, 0.5573, 0.6708], ["O", 0.5154, 0.0615, 0.8057], ["Zn", 0.9694, 0.8437, 0.3557], ["O", 0.3668, 0.4834, 0.4283], ["O", 0.1075, 0.8496, 0.4034], ["Ta", 0.3, 0.6341, 0.7524], ["Zn", 0.2074, 0.167, 0.2998], ["O", 0.5015, 0.9993, 0.9008], ["Zn", 0.5349, 0.8476, 0.464], ["Ta", 0.6767, 0.7506, 0.7843], ["O", 0.3616, 0.2795, 0.3418], ["Zn", 0.5691, 0.6073, 0.4108], ["Zn", 0.6007, 0.5864, 0.6624], ["Ta", 0.0075, 0.7722, 0.5378], ["Zn", 0.6792, 0.1182, 0.2884], ["O", 0.0064, 0.733, 0.3077], ["Zn", 0.9265, 0.7536, 0.6937], ["O", 0.2041, 0.4894, 0.562], ["Ta", 0.0592, 0.0799, 0.6204], ["Zn", 0.5523, 0.3328, 0.3321], ["O", 0.7085, 0.8945, 0.5041], ["O", 0.0937, 0.1418, 0.4143], ["Zn", 0.1105, 0.7073, 0.4427], ["O", 0.1143, 0.7783, 0.6891], ["O", 0.9053, 0.473, 0.3912], ["O", 0.8091, 0.6952, 0.5626], ["O", 0.1867, 0.3166, 0.257], ["Zn", 0.2375, 0.8934, 0.7428], ["Zn", 0.8324, 0.6304, 0.2722], ["O", 0.4187, 0.0368, 0.7147], ["H", 0.17, 0.2851, 0.2227], ["H", 0.3219, 0.0184, 0.2799], ["H", 0.9651, 0.6868, 0.1802], ["H", 0.6079, 0.4524, 0.2311], ["H", 0.8891, 0.2763, 0.8621], ["H", 0.1224, 0.1196, 0.8956], ["H", 0.46, 0.0148, 0.9301], ["H", 0.3667, 0.4233, 0.8625]]}, "structure_after_r2scan": {"lattice_angstrom": [[10.97, 0.0, 0.0], [-5.485, 9.5, 0.0], [0.0, 0.0, 26.741]], "sites_fractional": [["W", 0.142, 0.6527, 0.0499], ["S", 0.8072, 0.3178, 0.9913], ["S", 0.8078, 0.3206, 0.1091], ["W", 0.3073, 0.9864, 0.0506], ["S", 0.9747, 0.653, 0.991], ["S", 0.9729, 0.6516, 0.106], ["W", 0.1409, 0.1531, 0.0512], ["S", 0.8072, 0.8212, 0.9917], ["S", 0.8085, 0.8189, 0.1098], ["W", 0.3078, 0.487, 0.0512], ["S", 0.974, 0.1524, 0.9925], ["S", 0.975, 0.1543, 0.1102], ["W", 0.4752, 0.8204, 0.0514], ["S", 0.1415, 0.4856, 0.9917], ["S", 0.1404, 0.4868, 0.1096], ["W", 0.4742, 0.3204, 0.0508], ["S", 0.1417, 0.9881, 0.9918], ["S", 0.1404, 0.9852, 0.1094], ["W", 0.6415, 0.6537, 0.0506], ["S", 0.3071, 0.3201, 0.9923], ["S", 0.3079, 0.3202, 0.1099], ["W", 0.8083, 0.9865, 0.0518], ["S", 0.4742, 0.6538, 0.9923], ["S", 0.4754, 0.6534, 0.1099], ["W", 0.6415, 0.1528, 0.0509], ["S", 0.3088, 0.8197, 0.9922], ["S", 0.3067, 0.8198, 0.1094], ["W", 0.8059, 0.4846, 0.0493], ["S", 0.4749, 0.1543, 0.9924], ["S", 0.474, 0.153, 0.1094], ["W", 0.9742, 0.8209, 0.0497], ["S", 0.6394, 0.4865, 0.9914], ["S", 0.6419, 0.4867, 0.1091], ["W", 0.9743, 0.3198, 0.0506], ["S", 0.6434, 0.9861, 0.9931], ["S", 0.6414, 0.9873, 0.1103], ["O", 0.6703, 0.2507, 0.3321], ["Zn", 0.7782, 0.525, 0.4198], ["O", 0.8595, 0.8924, 0.3976], ["Zn", 0.7359, 0.8293, 0.568], ["O", 0.7652, 0.0043, 0.3278], ["O", 0.2969, 0.6559, 0.6858], ["O", 0.659, 0.5926, 0.8191], ["Ta", 0.8372, 0.9642, 0.2579], ["Zn", 0.4673, 0.7967, 0.6416], ["O", 0.0352, 0.6363, 0.5963], ["Zn", 0.7579, 0.0971, 0.4953], ["O", 0.1296, 0.3873, 0.4738], ["O", 0.5398, 0.7728, 0.4005], ["Zn", 0.3651, 0.9179, 0.8454], ["O", 0.5784, 0.3352, 0.7501], ["O", 0.3952, 0.6954, 0.5003], ["Zn", 0.5089, 0.1779, 0.4733], ["Ta", 0.593, 0.043, 0.7459], ["Zn", 0.0553, 0.4143, 0.4118], ["O", 0.0537, 0.0672, 0.8727], ["Ta", 0.3164, 0.5037, 0.5005], ["O", 0.0071, 0.9048, 0.4961], ["O", 0.4571, 0.4052, 0.6717], ["O", 0.0008, 0.7009, 0.2148], ["O", 0.9205, 0.7065, 0.8668], ["O", 0.267, 0.0479, 0.2623], ["O", 0.142, 0.1954, 0.5628], ["Zn", 0.6049, 0.6184, 0.3088], ["O", 0.0073, 0.1732, 0.7723], ["Zn", 0.5741, 0.2469, 0.5948], ["Zn", 0.6356, 0.1653, 0.8657], ["Zn", 0.862, 0.0722, 0.8217], ["O", 0.5426, 0.0199, 0.4875], ["O", 0.8463, 0.8829, 0.8202], ["O", 0.1884, 0.62, 0.3964], ["Zn", 0.2879, 0.5312, 0.2656], ["Zn", 0.3141, 0.2215, 0.5317], ["O", 0.9521, 0.6073, 0.4948], ["O", 0.4328, 0.436, 0.5281], ["Zn", 0.7638, 0.9117, 0.6694], ["O", 0.7088, 0.628, 0.4629], ["O", 0.85, 0.5149, 0.7708], ["O", 0.959, 0.94, 0.684], ["O", 0.6743, 0.8796, 0.2195], ["O", 0.2045, 0.9213, 0.8698], ["Zn", 0.3953, 0.949, 0.5376], ["O", 0.5023, 0.9475, 0.2882], ["Zn", 0.2005, 0.301, 0.7946], ["Zn", 0.2132, 0.6672, 0.5611], ["Zn", 0.1394, 0.6493, 0.2284], ["Zn", 0.0833, 0.8946, 0.2522], ["O", 0.873, 0.0026, 0.6037], ["O", 0.0958, 0.5177, 0.2829], ["O", 0.6505, 0.4851, 0.265], ["O", 0.0749, 0.2158, 0.6676], ["Zn", 0.1551, 0.0107, 0.4423], ["O", 0.2829, 0.2107, 0.7493], ["Zn", 0.8213, 0.8353, 0.4647], ["O", 0.0885, 0.9132, 0.7771], ["Zn", 0.0461, 0.3056, 0.5433], ["Zn", 0.096, 0.6054, 0.6618], ["O", 0.2022, 0.809, 0.5151], ["Zn", 0.3506, 0.6164, 0.3783], ["Ta", 0.8357, 0.5164, 0.8415], ["O", 0.3505, 0.8428, 0.602], ["O", 0.0167, 0.0445, 0.3162], ["O", 0.3503, 0.3508, 0.8412], ["Zn", 0.0043, 0.3134, 0.2834], ["Zn", 0.8325, 0.4034, 0.5071], ["Zn", 0.8341, 0.5474, 0.6043], ["O", 0.6056, 0.9425, 0.6874], ["O", 0.9541, 0.4633, 0.8619], ["O", 0.7239, 0.7335, 0.7229], ["O", 0.2854, 0.7771, 0.788], ["O", 0.6596, 0.3567, 0.8602], ["O", 0.3344, 0.1759, 0.4615], ["O", 0.4386, 0.6327, 0.3123], ["O", 0.8588, 0.259, 0.5358], ["O", 0.426, 0.1378, 0.553], ["O", 0.7012, 0.4126, 0.56], ["Ta", 0.4135, 0.2338, 0.6988], ["O", 0.0152, 0.2871, 0.3547], ["Zn", 0.0053, 0.2985, 0.7172], ["Zn", 0.0523, 0.6015, 0.3415], ["O", 0.6555, 0.5334, 0.365], ["Zn", 0.3031, 0.2889, 0.4079], ["O", 0.7839, 0.7785, 0.2898], ["Ta", 0.9288, 0.0892, 0.3781], ["O", 0.6866, 0.3294, 0.453], ["O", 0.6565, 0.9319, 0.784], ["O", 0.8576, 0.1576, 0.2496], ["Zn", 0.4852, 0.8246, 0.2347], ["O", 0.8164, 0.1763, 0.8664], ["Ta", 0.7605, 0.3941, 0.7128], ["Zn", 0.5283, 0.3824, 0.8143], ["O", 0.7564, 0.2175, 0.7397], ["O", 0.8162, 0.1351, 0.4235], ["O", 0.3146, 0.6699, 0.2131], ["O", 0.6131, 0.2723, 0.6639], ["O", 0.2648, 0.1082, 0.6533], ["O", 0.977, 0.9658, 0.2183], ["O", 0.1651, 0.4512, 0.7669], ["Ta", 0.039, 0.8948, 0.8452], ["O", 0.6115, 0.7423, 0.6272], ["O", 0.4678, 0.6521, 0.7761], ["O", 0.9441, 0.426, 0.6884], ["Zn", 0.0747, 0.065, 0.7359], ["O", 0.087, 0.9157, 0.594], ["Zn", 0.7613, 0.2684, 0.3942], ["Zn", 0.2383, 0.9159, 0.6348], ["Zn", 0.5632, 0.8665, 0.3385], ["Zn", 0.64, 0.5257, 0.5235], ["O", 0.7863, 0.5614, 0.6737], ["O", 0.5152, 0.0696, 0.8059], ["Zn", 0.9775, 0.8463, 0.3568], ["O", 0.3753, 0.4884, 0.4291], ["O", 0.1118, 0.8492, 0.4052], ["Ta", 0.3007, 0.6341, 0.7545], ["Zn", 0.2171, 0.1748, 0.3009], ["O", 0.5039, 0.9849, 0.8979], ["Zn", 0.5429, 0.8531, 0.4637], ["Ta", 0.6756, 0.7505, 0.7871], ["O", 0.3716, 0.2886, 0.3425], ["Zn", 0.5784, 0.6135, 0.4117], ["Zn", 0.6054, 0.5903, 0.6647], ["Ta", 0.0132, 0.7762, 0.5389], ["Zn", 0.6853, 0.122, 0.2891], ["O", 0.013, 0.7372, 0.308], ["Zn", 0.9322, 0.7566, 0.6956], ["O", 0.2115, 0.4934, 0.5624], ["Ta", 0.0643, 0.0829, 0.6213], ["Zn", 0.5622, 0.3402, 0.3326], ["O", 0.7164, 0.8991, 0.5048], ["O", 0.1004, 0.1429, 0.4139], ["Zn", 0.1174, 0.7073, 0.4439], ["O", 0.1195, 0.7809, 0.6903], ["O", 0.9139, 0.4771, 0.3929], ["O", 0.8157, 0.6987, 0.5641], ["O", 0.1967, 0.324, 0.2572], ["Zn", 0.2401, 0.8978, 0.7438], ["Zn", 0.8424, 0.6399, 0.2697], ["O", 0.4214, 0.0388, 0.7155], ["H", 0.1803, 0.2916, 0.2229], ["H", 0.3334, 0.0269, 0.2787], ["H", 0.9813, 0.703, 0.1795], ["H", 0.6136, 0.4532, 0.2319], ["H", 0.8871, 0.2769, 0.8662], ["H", 0.1356, 0.1283, 0.8924], ["H", 0.4593, 0.9864, 0.9287], ["H", 0.3665, 0.4201, 0.8664]]}, "definitions": "The barrier for holes is the channel's valence edge less the insulator's, and that for electrons is the insulator's conduction edge less the channel's. By our own rule, the glass's valence edge passes over one filled level for every 20 anions, which in oxides usually puts it 0.2 to 0.7 eV under the highest, and with nitrogen can put it further. Its conduction edge passes over up to as many empty levels that are spread over fewer than ten atoms.", "run_times": ["r²SCAN and HSE06 on the channel in our DFT code, 2 runs (3 to 12 atoms): 22 to 28 s each on 16 vCPUs (AMD EPYC, Intel Xeon).", "melt, quench and vibrations of the glass with PET-MAD, 6 runs (115 atoms): 2,824 to 3,117 s each on 4 vCPUs (AMD EPYC).", "r²SCAN relaxation of the glass in our DFT code, 6 runs (115 atoms): 147 to 1,244 s each on 16 vCPUs (AMD EPYC, Intel Xeon).", "levels of the glass in our DFT code, once with HSE06 and twice with dielectric-dependent PBE0, 6 runs (115 atoms): 307 to 850 s each on 16 vCPUs (AMD EPYC, Intel Xeon).", "melt and quench of the film with PET-MAD, 16 runs (150 atoms): 2,291 to 3,642 s each on 4 vCPUs (AMD EPYC).", "relaxation of the sheet on the film with PET-MAD and D3, 16 runs (186 atoms): 314 to 884 s each on 4 vCPUs (AMD EPYC, Intel Xeon).", "r²SCAN+rVV10 relaxation of the stack in our DFT code, 16 runs (186 atoms): 72 to 226 s each on 16 vCPUs (AMD EPYC, Intel Xeon)."]}